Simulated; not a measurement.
{"formula": "Cd0.5Mg0.5Se", "space_group": "P6_3mc", "property": "random alloy", "of": {"alloy": "Cd1-xMgxSe", "x": 0.5}, "method": {"name": "r²SCAN+rVV10 on a special quasirandom cell of 88 atoms, at 0 K and without the entropy of mixing; the gap is HSE06's without spin–orbit coupling, self-consistent on one k-point, plus what a dense mesh adds in the end members, and with degenerate band edges averaged", "program": "The DFT code, and icet 4.0 for the arrangement", "known_error": "In our tests on 14 alloys of tetrahedral semiconductors, the gap (with spin–orbit coupling, where that was calculated) was on average 0.2 eV narrower than the measured one (mostly at low temperature); outside the nitrides the bowing was on average 0.1 eV off, and usually too small; and six alloys' interaction parameters lay on average 0.03 eV from those fitted to phase diagrams, usually above."}, "notes": ["The gap with spin–orbit coupling is HSE06's, less the 0.11 eV that the coupling takes from the end members' gaps in r²SCAN+rVV10, in proportion.", "Among measured and predicted phases the hull is of CdSe (P6_3mc) and MgSe (Fm-3m), and lies 9 meV per atom below the end members in this structure, from which the mixing energy is taken.", "The distances are means over each shared site's 4 nearest atoms.", "The formation energy is relative to hcp Mg, hcp Cd and trigonal Se."], "values": {"band_gap_eV": 2.52, "band_gap_with_spin_orbit_eV": 2.41, "gap_type": "direct", "valence_top_at": "Γ", "conduction_bottom_at": "Γ", "bowing_at_this_x_eV": 0.47, "end_members_gaps_in_this_structure_eV": {"CdSe": 1.58, "MgSe": 3.68}, "mixing_energy_meV_per_atom": 2.5, "interaction_parameter_eV_per_shared_site": 0.02, "formation_energy_eV_per_atom": -1.088, "density_g_per_cm3": 4.5, "volume_Å3_per_atom": 27.2, "volume_above_vegards_law_percent": -0.1, "mean_nearest_neighbour_distances_Å": {"Cd–Se": 2.64, "Mg–Se": 2.57}}, "structure": {"cell": {"a": 4.258, "c": 6.927}, "sites": [[{"Cd": 0.5, "Mg": 0.5}, "2b", "1/3", "2/3", 0], ["Se", "2b", "1/3", "2/3", 0.3766]], "relaxed_in": "r²SCAN+rVV10", "starting_structure": "one between the relaxed CdSe and MgSe, both begun in the structure of CdSe, which is a measured one from the Crystallography Open Database"}, "ground_state": {"method": "r²SCAN+rVV10", "program": "dft", "energy_above_hull_meV_per_atom": 12}, "notes_on_the_results": {"notes": ["The structure is the supercell's average, in CdSe's symmetry, and the atoms lie up to 0.11 Å from its sites. A learned potential took the relaxation's first steps, and DFT finished it.", "Another structure of this formula, one built by analogy in space group P-4m2, lies 2 meV per atom above the crystal, which counts as a tie, and has nearly the same volume."]}, "run_times": {"this_property": ["r²SCAN+rVV10 single point, 6 runs (4 atoms): from 4 s (486 k-points) to 23 s (144 k-points, spin-polarised) on 4 vCPUs, summing to 66 s.", "r²SCAN+rVV10 relaxation, 2 runs (4 atoms, 4 steps): 9 s (144 k-points) and 16 s (108 k-points) on 4 vCPUs.", "r²SCAN+rVV10 relaxation (88 atoms, 2×2×2 k-mesh, 4 steps): 8.5 min on 16 vCPUs (AMD EPYC).", "r²SCAN+rVV10 single point with band energies, 6 runs (4 atoms): from 3 s (144 k-points, bands at 3 k-points) to 8 s (108 k-points, bands at 64 k-points) on 4 vCPUs, summing to 32 s.", "r²SCAN+rVV10 single point with band energies (88 atoms, 1 k-point, bands at 1 k-point): 1.8 min on 16 vCPUs (Intel Xeon).", "The learned potential PET-MAD, first guess at the structure, which DFT may not use (4 atoms): 10 s on 4 vCPUs (Intel Xeon).", "The learned potential PET-MAD, relaxations of the shaken end members, with the choice of their supercell (88 atoms): 29 s on 4 vCPUs (Intel Xeon).", "HSE06 single point with band energies, 4 runs (4 atoms, bands at 2 k-points): from 14 s (22 k-points) to 38 s (196 k-points) on 16 vCPUs (AMD EPYC), summing to 1.7 min.", "icet and the learned potential PET-MAD, search for a special quasirandom structure, and its relaxation to start DFT from (88 atoms): 30 s on 4 vCPUs (Intel Xeon).", "r²SCAN+rVV10+SOC single point with band energies, 2 runs (4 atoms, 22 k-points, bands at 2 k-points): 12 to 16 s each on 4 vCPUs (AMD EPYC).", "HSE06 single point with unfolded bands (88 atoms, 1 k-point, bands at 1 k-point): 9.4 min on 32 vCPUs (AMD EPYC).", "Together these used 8.5 vCPU-hours.", "Its runs, timed or not, include those on its pure end members."]}}